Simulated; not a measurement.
{"formula": "CrMnFeSi", "space_group": "F-43m", "property": "plasma frequency and Fermi velocity", "method": {"name": "r²SCAN", "program": "The DFT code and BoltzTraP2 26.3.1", "known_error": "In our tests on 28 metals, its plasma frequencies missed the measured ones by 13% in the median and were mostly too high, most of all in the magnets Fe and FeSn, at 1.7 and 2.6 times the measured."}, "notes": ["BoltzTraP2 interpolated the bands from 165 irreducible k-points. The sums over the Fermi surface are at 300 K, without spin–orbit coupling. The plasma frequency is Drude's, unscreened. All electrons are taken to have one mean free path λ, which isn't calculated. Correlations that make electrons heavier are left out.", "These are the figures of the magnetic order that is given, and can change much with that order.", "The remaining notes are on the crystal's structure and ground state.", "r²SCAN puts the magnetic metals Cr, Fe and Co too low in energy beside many of their compounds, so one that has been made can seem unstable, most of all where that element is among its competing phases.", "r²SCAN can give a metal moments that are too large, or that the real one lacks, and can choose the wrong order."], "structure": {"cell": {"a": 5.568}, "sites": [["Cr", "4a", 0, 0, 0], ["Mn", "4c", 0.25, 0.25, 0.25], ["Fe", "4d", 0.75, 0.75, 0.75], ["Si", "4b", 0.5, 0.5, 0.5]], "relaxed_in": "r²SCAN", "starting_structure": "a calculated one from the Open Quantum Materials Database"}, "values": {"plasma_frequency_eV": 2.37, "rms_fermi_velocity_1e5_m_per_s": 1.57, "resistivity_times_mean_free_path_1e-16_ohm_m2": 15.0, "spin_polarisation_of_current_percent": 100}, "ground_state": {"method": "r²SCAN", "program": "dft", "energy_above_hull_meV_per_atom": 177, "magnetic_order": "ferrimagnetic"}, "notes_on_the_results": {"notes": ["The mean plasma frequency is 2.37 eV for the majority spin and 0.01 eV for the minority spin, which add in squares. In these sums the two spins have 0.95 and 0.00 states per eV and atom. With one relaxation time, the current's spin polarisation is 100%, in favour of the majority spin."]}, "run_times": {"this_property": ["r²SCAN single point with band energies, 3 runs (4 atoms, 5,488 k-points, spin-polarised): from 24 s (bands at 72 k-points) to 40 s (bands at 320 k-points) on 4 vCPUs (AMD EPYC), summing to 92 s.", "BoltzTraP2, band interpolation and Boltzmann transport, 2 runs (4 atoms, 10 bands): 6 s (72 irreducible k-points) and 8 s (165 irreducible k-points) on 4 vCPUs.", "Together these used 7.1 vCPU-minutes."]}}